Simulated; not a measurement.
{"formula": "YAuSn", "space_group": "F-43m", "property": "Mössbauer parameters", "of": {"nucleus": "119Sn"}, "method": {"name": "r²SCAN", "program": "dft", "known_error": "In our tests its isomer shifts missed 27 measured ones by 0.12 mm/s on average, and its splittings were typically a quarter off, and too large for tin(II)."}, "notes": ["The parameters are for atoms at rest. Velocities are for the γ ray of 23.87 keV.", "The isomer shift is against CaSnO₃ or SnO₂, from the density at the nucleus by a straight line that is fitted to the measured shifts of 27 sites. How well it ranks similar crystals hasn't been tested.", "The values leave out spin–orbit coupling.", "The remaining notes are on the crystal's structure and ground state.", "In an intermetallic compound, boride, carbide or silicide of a transition metal, the gap in r²SCAN can be too wide as well as too narrow.", "With spin–orbit coupling a gap in r²SCAN is usually too narrow, so it needn't be nearer the real one than the gap without."], "values": {"sites": {"Sn": {"isomer_shift_mm_per_s": 1.74, "quadrupole_splitting_mm_per_s": 0}}}, "structure": {"cell": {"a": 6.697}, "sites": [["Y", "4a", 0, 0, 0], ["Au", "4c", 0.25, 0.25, 0.25], ["Sn", "4b", 0.5, 0.5, 0.5]], "relaxed_in": "r²SCAN", "starting_structure": "a calculated one from the Alexandria database"}, "ground_state": {"method": "r²SCAN", "program": "dft", "energy_above_hull_meV_per_atom": 0, "magnetic_order": "none"}, "notes_on_the_results": {"notes": ["By Löwdin's projections, Sn's valence shell holds 1.45 s and 3.25 p electrons. These counts move charge from anions to cations, so they compare only between sites with like neighbours, and to about 0.03 electron. In a few test crystals an s electron was worth about +3.6 mm/s of shift, and a p electron −0.4.", "The remaining notes are on the crystal's structure and ground state.", "Spin–orbit coupling takes the ground state's density of states at the Fermi level from 0.00 to 0.03 per eV per atom."]}, "run_times": {"this_property": ["r²SCAN single point with electric field gradients (3 atoms, 8×8×8 k-mesh): 6 s on 4 vCPUs (AMD EPYC).", "r²SCAN single point (3 atoms, 8×8×8 k-mesh): 4 s on 4 vCPUs (AMD EPYC).", "Together these used 40 vCPU-seconds."]}}